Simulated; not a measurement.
{"material": "Ce(111) on TaN(001) (rock salt structure)", "family": "metal films on ceramics with which they would react", "design": {"metal": "Ce(111)", "substrate": "TaN(001)"}, "method": "The DFT code. r²SCAN+rVV10 with PAW at 450 eV, with spin where the film is Fe, Co, Ni or Cr. A film of four planes (six for Ga, Sb and Bi) is strained to share a cell with the ceramic's slab, usually of up to 140 atoms. PET-MAD picks the best of 16 placings, and DFT relaxes the ceramic's upper half and the film's two nearest planes, with the rest of the film rigid. Barriers use the bulk's HSE06 band edges. Each material's crystal, surface energy and band edges were calculated once beforehand, and aren't among a design's timed runs.", "check_against_measurements": {"summary": "This method failed its check. On 45 pairs that would react, changes in the work of adhesion were 1.3 J/m² from those of liquid drops, mostly read at second hand, where 0.45 was allowed and predicting none gives 0.94. Under half of the large changes had the right sign. The drops' works were divided by 0.78, for temperature. A real drop lies on the products of its reaction, while this film lies on the unreacted crystal. The angle was not scored, and the height and any barrier are unchecked.", "properties": {}}, "no_result": "A structure did not settle.", "run_times": ["search of a film's placings with PET-MAD (136 atoms): 150 s on 16 vCPUs (AMD EPYC).", "r²SCAN+rVV10 relaxation of a slab, 10 runs (48 to 136 atoms): 4,495 to 6,895 s each on 16 vCPUs (AMD EPYC, Intel Xeon).", "r²SCAN+rVV10 relaxation of a slab (88 atoms): 130 s on 16 vCPUs (AMD EPYC)."]}